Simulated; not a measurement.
{"formula": "Y4SnCBi", "space_group": "Cmcm", "property": "relaxed structure and formation energy", "method": {"name": "r²SCAN", "program": "our DFT code", "known_error": "On alloys and other crystals with few anions or none in our tests, it missed measured formation enthalpies by 0.05 eV per atom and volumes by 1.5% on average. Its competing phases and elements may have used any of our builds. Put on one zero, their energies agreed within 0.13 meV per atom in nine of ten, but about one magnetic run in fifty ended in another state."}, "notes": ["A learned potential took the relaxation's first steps, and DFT finished it. No distortion of lower symmetry was looked for, except any that an order of spins or orbitals brings, so the crystal may be unstable against one.", "The values with spin–orbit coupling rest on a further run, with no atom moved. All the others leave it out. In our tests on six compounds, our DFT code and VASP differed by 0.01 eV per atom on average in the coupling's effect on the formation energy.", "The hull is built from a list of measured and predicted phases of these elements, in the same method. Most of those were relaxed by a learned potential and then loosely by DFT, which in a few left the potential's cell as it was.", "In our tests the cohesive energies of 22 transition metals missed by 0.4 eV per atom on average, and a compound carries its elements' errors in proportion.", "Without spin–orbit coupling, which lowers free atoms of Tl, Pb, Bi and Po, the cohesive energy is too high.", "The states at the Fermi level are averaged over about 0.1 eV.", "A label such as Y1 counts that element's sites, in the structure's order.", "Our list of phases has no other structure of this formula, so none was compared.", "r²SCAN puts grey tin, the reference for Sn, about 0.1 eV per atom too far below white tin, the metal (against the real difference in Mehl et al., arXiv:2010.07168). So a metal's formation energy can be about 0.1 eV too high for each Sn atom, as our fit to measured intermetallics also finds, with a wide scatter. That changes its energy above the hull only where elemental Sn is a competing phase."], "values": {"formation_energy_eV_per_atom": -0.838, "energy_above_hull_meV_per_atom": 42, "cohesive_energy_eV_per_atom": 5.07, "band_gap_eV": 0.0, "states_at_fermi_level_per_eV_per_atom": 0.58, "unenhanced_sommerfeld_coefficient_mJ_per_K2_per_mol_of_atoms": 1.37, "density_g_per_cm3": 6.25, "volume_Å3_per_atom": 26.39, "magnetic_order": "none", "formation_energy_with_spin_orbit_eV_per_atom": -0.826, "band_gap_with_spin_orbit_eV": 0.0, "states_at_fermi_level_with_spin_orbit_per_eV_per_atom": 0.59, "dimensions_of_bonding": 3, "is_polar": false, "nearest_neighbours_Å": {"Y–C": 2.41, "Y–Sn": 3.17, "Y–Bi": 3.19}, "neighbours": {"Y1": "1 C at 2.53 Å, 3 Sn (1 at 3.17 and 2 at 3.42 Å), 2 Bi at 3.42 Å and 4 Y at 3.50 Å", "Y2": "1 C at 2.47 Å, 3 Bi (1 at 3.19 and 2 at 3.41 Å), 2 Sn at 3.41 Å and 4 Y at 3.45 Å", "Y3": "2 C at 2.41 Å (180° apart), 2 Sn at 3.29 Å, 2 Bi at 3.33 Å and 8 Y (4 at 3.41, 2 at 3.45 and 2 at 3.50 Å)", "Sn": "9 Y at 3.17 to 3.42 Å", "C": "6 Y (4 at 2.41, 1 at 2.47 and 1 at 2.53 Å) [CY₆ octahedron]", "Bi": "9 Y at 3.19 to 3.42 Å"}, "lowest_mixture_of_other_formulas": [{"formula": "Y3SnC", "space_group": "Pm-3m", "share_of_atoms": 0.714, "formation_energy_eV_per_atom": -0.78, "structure_is_from": "the Materials Project"}, {"formula": "YBi", "space_group": "Fm-3m", "share_of_atoms": 0.286, "formation_energy_eV_per_atom": -1.128, "structure_is_from": "the Materials Project"}], "energy_above_that_mixture_meV_per_atom": 42}, "structure": {"cell": {"a": 6.814, "b": 15.904, "c": 6.82}, "sites": [["Y", "4c", 0, 0.0906, 0.25], ["Y", "4c", 0, 0.4051, 0.25], ["Y", "8d", 0.25, 0.25, 0], ["Sn", "4c", 0, 0.891, 0.25], ["C", "4c", 0, 0.2496, 0.25], ["Bi", "4c", 0, 0.6058, 0.25]], "relaxed_in": "r²SCAN", "before_relaxation": {"source": "a calculated one from the Alexandria database", "space_group": "Cmcm", "cell": {"a": 6.843, "b": 15.956, "c": 6.841}, "sites": [["Y", "4c", 0, 0.0915, 0.25], ["Y", "4c", 0, 0.4044, 0.25], ["Y", "8d", 0.25, 0.25, 0], ["Sn", "4c", 0, 0.8913, 0.25], ["C", "4c", 0, 0.2492, 0.25], ["Bi", "4c", 0, 0.6052, 0.25]]}}, "notes_on_the_results": {"notes": ["The formation energy is relative to hcp Y (ferromagnetic in r²SCAN, unlike the real metal; the moments lower that metal by about 40 meV per Y atom), grey Sn, graphite and rhombohedral Bi.", "No lower state came from starting with parallel or opposed spins. The first, coarse run had moments, which died in the relaxation."]}, "run_times": {"relaxation_and_ground_state": ["The learned potential PET-MAD, first guess at the structure, which DFT may not use (14 atoms): 13 s on 4 vCPUs (AMD EPYC).", "Our DFT code, r²SCAN single point, 3 runs (14 atoms): from 11 s (96 k-points, light settings) to 27 s (90 k-points, light settings) on 4 vCPUs, summing to 65 s.", "Our DFT code, r²SCAN single point, 9 runs: from 6 s to 33 s (both of those: 14 atoms, 90 k-points, spin-polarised, light settings) on 16 vCPUs, summing to 3.2 min.", "Our DFT code, r²SCAN relaxation, 2 runs (14 atoms, 120 k-points, spin-polarised, 5 steps): 16 to 18 s each on 16 vCPUs (AMD EPYC).", "Our DFT code, r²SCAN single point with band energies (14 atoms, 144 k-points, bands at 127 k-points): 23 s on 16 vCPUs (Intel Xeon).", "Our DFT code, r²SCAN single point with density of states (14 atoms, 75 k-points, 600-point k-mesh for the density of states): 9 s on 16 vCPUs (AMD EPYC).", "Our DFT code, r²SCAN+SOC single point with density of states (14 atoms, 75 k-points, 600-point k-mesh for the density of states): 78 s on 16 vCPUs (Intel Xeon).", "Together these used 94 vCPU-minutes."]}}